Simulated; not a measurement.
{"formula": "CoAm2(SO4)2(TeO3)2", "space_group": "P-1", "property": "orbital make-up of the electronic states", "method": {"name": "r²SCAN+U (U = 2.3 eV on Co), with Löwdin's projections of the states", "program": "our DFT code", "known_error": "In our tests on eleven compounds of Cr to Ni, VASP's U, which acts on other orbitals than our DFT code's, gave the d states 1 to 9 points more of the valence edge, in one made the lowest empty state another band's, and moved the d states' centre up by up to 0.4 eV and the anion's p down by up to 0.6 in the five where those were compared, while another choice of orbitals often changes a share by 10 to 60% of itself."}, "notes": ["Our DFT code projects the states on free atoms' orbitals, made orthogonal by Löwdin's method, and our own script averages over energy, so counts and shares are approximate.", "A shell's centre is the mean energy of the middle 80% of its filled states, over all its element's atoms, and its marks are the means around their 10% and 90% points. Its count includes its share of the bonds, so a formally empty shell has one too.", "What a shell has below the lowest energy that is counted, as in the 2s bands of N, O and F, is left out, so its count can be short.", "Energies are from the valence-band top, and states are counted down to −12 eV, or −17 for Te 5s. A shell may have gaps between its marks, so its centre is a mean and needn't be a level. Weight in a distant band can pull a mark far out, and the centre too.", "The U lowers the filled states of the shell that it acts on and raises the empty ones, so these figures depend on its size.", "In reality the 5f states of Am are much changed by spin–orbit coupling and by correlation, which are left out, so their figures are only a rough guide.", "The shares of the highest filled and the lowest empty state are means over any states that are degenerate with them. Those within 0.3 eV can differ, since a flatter band nearby can outweigh that state.", "The rest of the states lies in shells that aren't named, such as most elements' outer s, or in no orbital, as between the atoms. Most metals' empty p shells aren't projected on, so their neighbours' counts and shares take in part of that weight.", "The d shell of Am is wide enough to take in part of the neighbours' states, so its weight in the filled states can be too high.", "These states are calculated without spin–orbit coupling, which would split Te 5p.", "The remaining notes are on the crystal's structure and ground state.", "Nearly all the compounds of Am from which the hull is built are copies of like elements' compounds, so a missing competing phase is likelier than usual.", "A partly filled 5f shell has several states in r²SCAN, and a calculation can end in one that is up to 0.1 eV per atom above the lowest, with another gap and another ranking of the magnetic orders. In our tests against measurement, r²SCAN bound trivalent americium too weakly, by about 0.8 eV for each Am atom, and tetravalent by 0.4. So it can make americium divalent where it really isn't.", "The ground state's moments on americium are the spins alone, without the orbital moments that spin–orbit coupling brings. In trivalent americium, the usual kind, the orbital moment cancels the spin, so americium may really have no moment.", "r²SCAN puts the filled 5f levels of americium too high and the empty ones too low, so the real gap may be much wider than r²SCAN's, as it was by 1.5 to 2 eV in our tests of three dioxides.", "The ground state's two gaps alone don't show whether spin–orbit coupling has inverted the bands.", "With spin–orbit coupling a gap in r²SCAN+U is usually too narrow, unless the bands are inverted, so it needn't be nearer the real one than the gap without.", "r²SCAN+U can choose the wrong magnetic order, or give one to a crystal that really has none."], "caution": "The crystal's structure or ground state is in some doubt; see the notes after the results.", "values": {"filled_shells": {"Co 3d": {"electrons_per_atom": 7.2, "centre_eV": -3.21, "lower_mark_eV": -6.0, "upper_mark_eV": -1.1}, "Am 6d": {"electrons_per_atom": 1.1, "centre_eV": -5.14, "lower_mark_eV": -9.0, "upper_mark_eV": -2.6}, "Am 5f": {"electrons_per_atom": 6.2, "centre_eV": -0.58, "lower_mark_eV": -2.1, "upper_mark_eV": -0.1}, "Te 5s": {"electrons_per_atom": 1.3, "centre_eV": -9.37, "lower_mark_eV": -11.0, "upper_mark_eV": -2.6}, "Te 5p": {"electrons_per_atom": 1.9, "centre_eV": -5.38, "lower_mark_eV": -6.7, "upper_mark_eV": -2.4}, "S 3p": {"electrons_per_atom": 1.2, "centre_eV": -8.05, "lower_mark_eV": -8.5, "upper_mark_eV": -5.9}, "O 2p": {"electrons_per_atom": 4.9, "centre_eV": -4.34, "lower_mark_eV": -8.1, "upper_mark_eV": -2.3}}, "shares_within_0.3_eV_of_the_valence_band_top_percent": {"Am 5f": 91, "O 2p": 7, "the rest": 1}, "shares_within_0.3_eV_of_the_conduction_band_bottom_percent": {"Am 5f": 89, "O 2p": 6, "Te 5p": 1, "Am 6d": 1, "the rest": 2}, "shares_of_the_highest_filled_state_percent": {"Am 5f": 87, "O 2p": 10, "the rest": 2}, "shares_of_the_lowest_empty_state_percent": {"Am 5f": 92, "O 2p": 3, "Te 5p": 2, "the rest": 3}, "other_spins_edge_below_the_valence_band_top_eV": 1.04, "other_spins_edge_above_the_conduction_band_bottom_eV": 2.38, "top_and_bottom_have_opposite_spins": false}, "structure": {"cell": {"a": 5.361, "b": 8.034, "c": 8.209, "alpha": 63.97, "beta": 72.89, "gamma": 86.17}, "sites": [["Co", "1a", 0, 0, 0], ["Am", "2i", 0.0868, 0.2523, 0.5152], ["Te", "2i", 0.4824, 0.733, 0.1574], ["S", "2i", 0.2259, 0.7549, 0.7543], ["O", "2i", 0.0791, 0.6009, 0.7616], ["O", "2i", 0.1191, 0.7794, 0.9286], ["O", "2i", 0.1925, 0.9236, 0.5857], ["O", "2i", 0.2536, 0.922, 0.1636], ["O", "2i", 0.2597, 0.5654, 0.3934], ["O", "2i", 0.278, 0.1894, 0.7576], ["O", "2i", 0.5041, 0.7188, 0.7296]], "relaxed_in": "r²SCAN+U (U = 2.3 eV on Co)", "starting_structure": "a guess, made by putting other elements into another crystal's structure, with its cell estimated from like compounds, by learned potentials and a fit to DFT's volumes"}, "ground_state": {"method": "r²SCAN+U", "program": "our DFT code", "energy_above_hull_meV_per_atom": 0, "magnetic_order": "ferrimagnetic", "kind_of_order_is_decided_in_this_method": false}, "notes_on_the_results": {"notes": ["The remaining notes are on the crystal's structure and ground state.", "The magnetic order is undecided, since the lowest states are too close to rank with confidence.", "The gap depends on the order: in r²SCAN+U and on the same k-points, another state, with opposed spins and no net moment, has a gap that is 0.09 eV wider.", "The electrons with a U may settle in several states, and this is the lowest that a search found in this cell."]}, "run_times": {"this_property": ["Our DFT code, r²SCAN+U single point with density of states (21 atoms, 96 k-points, 704-point k-mesh for the density of states, spin-polarised): 6.8 min on 16 vCPUs (Intel Xeon)."]}}